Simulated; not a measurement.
{"formula": "RbTh2(PO4)3", "space_group": "C2/c", "property": "relaxed structure and formation energy", "method": {"name": "r²SCAN", "program": "our DFT code", "known_error": "On oxides and halides in our tests, it missed measured formation enthalpies by 0.07 eV per atom and volumes by 1% on average. Its competing phases and elements may have used any of our builds. Put on one zero, their energies agreed within 0.13 meV per atom in nine of ten, but about one magnetic run in fifty ended in another state."}, "notes": ["A learned potential took the relaxation's first steps, and DFT finished it. No distortion of lower symmetry was looked for, except any that an order of spins or orbitals brings, so the crystal may be unstable against one.", "The values with spin–orbit coupling rest on a further run, with no atom moved. All the others leave it out. In our tests on ThN and ThTe, the coupling raised the formation energy by 0.01 eV per atom in our DFT code, but by 0.06 and 0.03 in VASP.", "The hull is built from a list of measured and predicted phases of these elements, in the same method. Most of those were relaxed by a learned potential and then loosely by DFT, which in a few left the potential's cell as it was.", "In our tests the cohesive energies of Th to Cm missed by up to 1 eV per atom.", "A label such as P1 counts that element's sites, in the structure's order.", "The formation energy is relative to bcc Rb, fcc Th, black P (measured enthalpies usually start from red P or else from white P, which lies higher) and O₂ molecules.", "Our list of phases has no other structure of this formula, so none was compared.", "Thorium has no stable isotope, so this crystal is radioactive.", "The gap in r²SCAN is typically 20 to 30% too narrow, by our tests."], "values": {"formation_energy_eV_per_atom": -3.139, "energy_above_hull_meV_per_atom": 0, "cohesive_energy_eV_per_atom": 6.3, "band_gap_eV": 5.31, "gap_is_direct": false, "least_direct_gap_eV": 5.32, "density_g_per_cm3": 5.64, "volume_Å3_per_atom": 13.64, "magnetic_order": "none", "formation_energy_with_spin_orbit_eV_per_atom": -3.139, "band_gap_with_spin_orbit_eV": 5.3, "least_direct_gap_with_spin_orbit_eV": 5.31, "dimensions_of_bonding": 3, "is_polar": false, "nearest_neighbours_Å": {"P–O": 1.52, "Th–O": 2.36, "Rb–O": 2.86}, "neighbours": {"Rb": "10 O at 2.86 to 3.54 Å [4 more O at 3.93 to 3.94 Å]", "Th": "9 O at 2.36 to 2.64 Å", "P1 and P2": "4 O at 1.52 to 1.56 Å", "O1": "1 P at 1.53 Å, 1 Th at 2.44 Å and 2 Rb at 2.92 and 3.20 Å", "O2": "1 P at 1.55 Å, 2 Th at 2.54 and 2.64 Å and 1 Rb at 2.90 Å", "O3": "1 P at 1.52 Å, 1 Th at 2.38 Å and 1 Rb at 2.86 Å", "O4": "1 P at 1.52 Å, 1 Th at 2.36 Å and 1 Rb at 3.54 Å", "O5 and O6": "1 P at 1.56 Å and 2 Th at 2.48 to 2.52 Å"}, "shortest_distances_of_other_pairs_Å": {"Rb–P": 3.45}, "lowest_mixture_of_other_formulas": [{"formula": "Th4(PO4)4(P2O7)", "space_group": "Pmc2_1", "share_of_atoms": 0.611, "formation_energy_eV_per_atom": -3.131, "structure_is_from": "the Materials Project"}, {"formula": "Rb2Th(PO4)2", "space_group": "P2_1/c", "share_of_atoms": 0.361, "formation_energy_eV_per_atom": -2.933, "structure_is_by_analogy": true}, {"formula": "ThO2", "space_group": "Fm-3m", "share_of_atoms": 0.028, "formation_energy_eV_per_atom": -4.194, "structure_is_from": "the Materials Project"}], "energy_above_that_mixture_meV_per_atom": -51}, "measured": ["Measured on RbTh2(PO4)3 (monoclinic, Cc): density 5.804 g/cm³ (X-ray diffraction)."], "structure": {"cell": {"a": 17.826, "b": 6.913, "c": 8.164, "beta": 102.45}, "sites": [["Rb", "4e", 0, 0.0947, 0.25], ["Th", "8f", 0.1542, 0.4067, 0.0331], ["P", "4e", 0, 0.5957, 0.25], ["P", "8f", 0.1915, 0.0899, 0.6822], ["O", "8f", 0.0264, 0.2841, 0.9099], ["O", "8f", 0.0715, 0.47, 0.2443], ["O", "8f", 0.1444, 0.0953, 0.1517], ["O", "8f", 0.1547, 0.2546, 0.5697], ["O", "8f", 0.2035, 0.1518, 0.8701], ["O", "8f", 0.224, 0.4496, 0.3302]], "relaxed_in": "r²SCAN", "before_relaxation": {"source": "a calculated one from the Materials Project", "space_group": "C2/c", "cell": {"a": 17.971, "b": 6.959, "c": 8.241, "beta": 102.54}, "sites": [["Rb", "4e", 0, 0.0942, 0.25], ["Th", "8f", 0.1544, 0.4057, 0.0335], ["P", "4e", 0, 0.5948, 0.25], ["P", "8f", 0.1919, 0.0916, 0.6822], ["O", "8f", 0.0274, 0.2844, 0.9094], ["O", "8f", 0.0715, 0.4692, 0.2433], ["O", "8f", 0.1446, 0.0938, 0.1504], ["O", "8f", 0.1548, 0.2576, 0.5713], ["O", "8f", 0.2042, 0.1523, 0.8704], ["O", "8f", 0.2236, 0.4474, 0.3304]]}}, "notes_on_the_results": {"notes": ["Through its 9 O, Th shares edges with 3 Th and 2 P, and corners with 5 P. Through its 4 O, P1 shares edges with 2 Th, and corners with 2 Th. Through its 4 O, P2 shares an edge with 1 Th, and corners with 4 Th. That count leaves out Rb.", "The relaxed crystal is itself among the listed phases, one from the Materials Project, and the Materials Project or the COD lists a sample in its space group.", "No moments survive from a start with parallel spins.", "The band gap is indirect, from Γ to a point near k = (0.58, 0.06, −0.2). At their nearest, the two edges' k-points lie 0.24 Å⁻¹ apart. The least direct gap lies at Γ. Here k is in the reciprocal axes of the conventional cell."]}, "run_times": {"relaxation_and_ground_state": ["The learned potential PET-MAD, first guess at the structure, which DFT may not use (36 atoms): 11 s on 4 vCPUs (Intel Xeon).", "Our DFT code, r²SCAN single point, 2 runs (36 atoms): 17 s (30 k-points, spin-polarised) and 17 s (100 k-points) on 16 vCPUs (AMD EPYC).", "Our DFT code, r²SCAN single point (36 atoms, 15 k-points): 18 s on 4 vCPUs (AMD EPYC).", "Our DFT code, r²SCAN relaxation (36 atoms, 30 k-points, 6 steps): 19 s on 16 vCPUs (AMD EPYC).", "Our DFT code, r²SCAN single point with band energies, 2 runs (36 atoms, 30 k-points): 11 s (bands at 16 k-points) and 21 s (bands at 65 k-points) on 16 vCPUs (AMD EPYC).", "Our DFT code, r²SCAN+SOC single point with band energies (36 atoms, 15 k-points, bands at 12 k-points): 32 s on 16 vCPUs (AMD EPYC).", "Together these used 33 vCPU-minutes."]}}